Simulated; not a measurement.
{"formula": "Ca4MgAl2Si3O14", "space_group": "P1", "property": "surface energy and band edges", "of": {"face": "(0 1 -1)", "terminations": ["SiO, with O at 0.56 Å beneath it as cut", "Ca, with O at 0.34 Å beneath it as cut"]}, "method": {"name": "r²SCAN on a slab", "program": "dft"}, "notes": ["The cut isn't flat, but goes round some atoms.", "The cut breaks 10.9 Ca–O (2.38 to 2.73 Å), 1.8 Al–O (1.75 Å), 1.8 Mg–O (1.90 Å) and 1.8 Si–O (1.67 Å) bonds per nm², besides 1.8 Ca–O (3.05 Å) contacts, for the two new faces together.", "The slab's two sides differ, so its energy and stress are their means, and any pair of numbers is in the order of the terminations.", "The slab is bare and stoichiometric. A learned potential (PET-OMat) chose its cut.", "The remaining notes are on the crystal's structure and ground state.", "The gap in r²SCAN is typically 20 to 30% too narrow, by our tests."], "caution": "Some of these results are doubtful; see the notes after them.", "values": {"mean_surface_energy_J_per_m2": null, "ionisation_energy_eV": null, "electron_affinity_eV": null}, "structure": {"cell": {"a": 5.023, "b": 7.742, "c": 7.777, "alpha": 90.12, "beta": 89.68, "gamma": 89.62}, "sites": [["Ca", "1a", 0, 0, 0], ["Ca", "1a", 0.0238, 0.3421, 0.332], ["Ca", "1a", 0.0233, 0.849, 0.5247], ["Ca", "1a", 0.0347, 0.5292, 0.8442], ["Mg", "1a", 0.5222, 0.1776, 0.6641], ["Al", "1a", 0.5291, 0.6765, 0.1741], ["Al", "1a", 0.5688, 0.8137, 0.8133], ["Si", "1a", 0.4626, 0.0313, 0.3042], ["Si", "1a", 0.4741, 0.3224, 0.0303], ["Si", "1a", 0.585, 0.5349, 0.5222], ["O", "1a", 0.2275, 0.8096, 0.8139], ["O", "1a", 0.266, 0.5389, 0.5169], ["O", "1a", 0.3056, 0.0904, 0.477], ["O", "1a", 0.3316, 0.2924, 0.8483], ["O", "1a", 0.3312, 0.4989, 0.1093], ["O", "1a", 0.3242, 0.8483, 0.2467], ["O", "1a", 0.3469, 0.168, 0.1556], ["O", "1a", 0.7083, 0.6628, 0.6683], ["O", "1a", 0.7283, 0.6058, 0.3442], ["O", "1a", 0.7257, 0.7455, 0.0046], ["O", "1a", 0.7294, 0.3513, 0.5545], ["O", "1a", 0.7383, 0.9995, 0.7567], ["O", "1a", 0.7804, 0.0276, 0.3053], ["O", "1a", 0.792, 0.3239, 0.039]], "relaxed_in": "r²SCAN", "starting_structure": "a calculated one from the Materials Project", "slab": {"atoms": 72, "thickness_A": 16.5, "surface_cell": {"a": 5.02, "b": 10.96, "gamma": 90.5}}}, "ground_state": {"method": "r²SCAN", "program": "dft", "energy_above_hull_meV_per_atom": 35, "magnetic_order": "none"}, "notes_on_the_results": {"notes": ["Those differ slightly, which adds to the error of any difference between the runs, and can by itself fail a check.", "As cut, the slab has an electric field inside, from a polar cut or from charge that passes between its sides, and it wasn't relaxed. Another termination of this face needn't have one. Such a field tilts a slab's levels, and makes its energy depend on its thickness. So its figures are unreliable, and none is given as a value."], "on_the_method": {"known_error": "None applies, since it gives no value."}}, "run_times": {"this_property": ["The learned potential PET-OMat, first guess at the structure, which DFT may not use (24 atoms): 20 s on 4 vCPUs (AMD EPYC).", "The learned potential PET-OMat, screening and relaxations of candidate slabs, 5 runs (at most 128 atoms): from 2.2 min (1 face) to 16 min (12 faces) on 16 vCPUs, summing to 36 min.", "r²SCAN single point, 21 runs: from 13 s (24 atoms, 48 k-points) to 6.7 min (72 atoms, 77 k-points, cell with vacuum) on 16 vCPUs, summing to 47 min.", "r²SCAN single point, 4 runs: from 31 s (24 atoms, 40 k-points) to 2.3 min (72 atoms, 9 k-points, cell with vacuum) on 4 vCPUs (Intel Xeon), summing to 4.2 min.", "r²SCAN single point (24 atoms, 637 k-points): 5 s on one H100 GPU.", "r²SCAN relaxation in a fixed cell, 5 runs (cell with vacuum): from 53 s (48 atoms, 12 k-points, 9 steps) to 5.5 min (72 atoms, 40 k-points, 8 steps) on 16 vCPUs, summing to 10 min.", "HSE06 single point with band energies (24 atoms, 16 k-points, bands at 1 k-point): 23 s on 16 vCPUs (Intel Xeon).", "r²SCAN single point with band energies, 2 runs (24 atoms, bands at 1 k-point): 19 s (16 k-points) and 25 s (24 k-points) on 4 vCPUs (Intel Xeon).", "r²SCAN single point with band energies (96 atoms, 9 k-points, bands at 20 k-points, cell with vacuum): 3.6 min on 16 vCPUs (Intel Xeon).", "HSE06 single point, 2 runs (cell with vacuum): 2.1 min (72 atoms, 4 k-points) and 2.9 min (48 atoms, 12 k-points) on 16 vCPUs (Intel Xeon).", "r²SCAN single point, 2 runs (96 atoms, cell with vacuum): 99 s (9 k-points) and 11 min (49 k-points) on 16 vCPUs (AMD EPYC).", "Together these used 31 vCPU-hours and 5 s of an H100.", "These runs were for 7 cuts of its faces together."]}}